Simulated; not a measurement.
{"series": "Ions by the loss of SH from Si(SH)X2, in the gas", "what_changes": "the ligand X", "about": "These values are gathered from the members' own records, and the series may have further members that aren't given here. A pair of members is compared in the methods that have both. The methods disagree on it if two put it in opposite orders, each by more than any stated margin, and it's otherwise too close to tell if one is within that margin. Signs are counted likewise. A percentage is null where the mean size is within the margin. Agreement between methods doesn't show that they're right.", "quantities": [{"quantity": "the threshold at 0 K of dissociative attachment, with the electron on what is lost, in eV", "methods_and_checks": ["A threshold is the least energy that an electron has to bring for the parts at rest, with no barrier or resonance calculated, and a negative one means that the step gives out energy. Single points in PySCF, in a triple-zeta basis with diffuse functions (quadruple zeta for CCSD(T)), on ωB97X-D3(BJ) structures, with a shared spin–orbit shift and, unless the value is vertical, zero-point energy. A member may never have been made. Each ion has the lowest form that any start reached. Other isomers weren't searched for, and may lie lower. Thresholds of attachment aren't checked against measurements."], "members": [{"member": "e⁻ + SiH2(SH) → SiH2 + SH⁻ (X = H)", "ωB97M-V": 0.48, "PBE0-D3(BJ)": 0.87, "r²SCAN-D4": 0.96, "B2GP-PLYP-D3(BJ)": 0.7, "CCSD(T)": 0.55}, {"member": "e⁻ + SiMe2(SH) → SiMe2 + SH⁻ (X = Me)", "ωB97M-V": 0.48, "PBE0-D3(BJ)": 0.87, "r²SCAN-D4": 0.93, "B2GP-PLYP-D3(BJ)": 0.72, "CCSD(T)": 0.56}, {"member": "e⁻ + SiF2(SH) → SiF2 + SH⁻ (X = F)", "ωB97M-V": -0.67, "PBE0-D3(BJ)": -0.24, "r²SCAN-D4": -0.13, "B2GP-PLYP-D3(BJ)": -0.4, "CCSD(T)": -0.53}, {"member": "e⁻ + SiCl2(SH) → SiCl2 + SH⁻ (X = Cl)", "ωB97M-V": -0.4, "PBE0-D3(BJ)": 0.0, "r²SCAN-D4": 0.06, "B2GP-PLYP-D3(BJ)": -0.15, "CCSD(T)": -0.29}], "agreement": {"margin": 0.05, "all methods": {"on_each_member's_sign": {"agree": 3, "disagree": 1}, "on_each_pair's_order": {"agree": 5, "disagree": 0, "too_close_to_tell": 1}}, "PBE0-D3(BJ) against ωB97M-V": {"on_each_member's_sign": {"agree": 3, "disagree": 0, "too_close_to_tell": 1}, "on_each_pair's_order": {"agree": 5, "disagree": 0, "too_close_to_tell": 1}, "mean_difference": 0.403, "mean_absolute_difference_as_percent_of_the_mean_size": 79.3, "mean_absolute_difference_in_changes_between_members_as_percent_of_their_mean_size": 3.0}, "r²SCAN-D4 against ωB97M-V": {"on_each_member's_sign": {"agree": 3, "disagree": 1}, "on_each_pair's_order": {"agree": 5, "disagree": 0, "too_close_to_tell": 1}, "mean_difference": 0.483, "mean_absolute_difference_as_percent_of_the_mean_size": 95.1, "mean_absolute_difference_in_changes_between_members_as_percent_of_their_mean_size": 6.7}, "B2GP-PLYP-D3(BJ) against ωB97M-V": {"on_each_member's_sign": {"agree": 4, "disagree": 0}, "on_each_pair's_order": {"agree": 5, "disagree": 0, "too_close_to_tell": 1}, "mean_difference": 0.245, "mean_absolute_difference_as_percent_of_the_mean_size": 48.3, "mean_absolute_difference_in_changes_between_members_as_percent_of_their_mean_size": 3.7}, "CCSD(T) against ωB97M-V": {"on_each_member's_sign": {"agree": 4, "disagree": 0}, "on_each_pair's_order": {"agree": 5, "disagree": 0, "too_close_to_tell": 1}, "mean_difference": 0.1, "mean_absolute_difference_as_percent_of_the_mean_size": 19.7, "mean_absolute_difference_in_changes_between_members_as_percent_of_their_mean_size": 5.5}}}, {"quantity": "the threshold at 0 K of dissociative ionisation, in eV", "methods_and_checks": ["A threshold is the least energy that an electron has to bring for the parts at rest, with no barrier or resonance calculated, and a negative one means that the step gives out energy. Single points in PySCF, in a triple-zeta basis with diffuse functions (quadruple zeta for CCSD(T)), on ωB97X-D3(BJ) structures, with a shared spin–orbit shift and, unless the value is vertical, zero-point energy. A member may never have been made. Each ion has the lowest form that any start reached. Other isomers weren't searched for, and may lie lower. The check that follows covers only the members that are marked as within it. On 16 measured thresholds of dissociative ionisation (of halomethanes, three hydrides and three carbonyls), ωB97M-V is off by a mean of 0.25 eV (2.1%), which passes the limit of 3% that was set beforehand, as do its trends."], "members": [{"member": "e⁻ + SiH2(SH) → SiH2⁺ + SH + 2 e⁻ (X = H)", "ωB97M-V": 11.79, "PBE0-D3(BJ)": 12.0, "r²SCAN-D4": 12.04, "B2GP-PLYP-D3(BJ)": 11.78, "CCSD(T)": 11.9}, {"member": "e⁻ + SiMe2(SH) → SiMe2⁺ + SH + 2 e⁻ (X = Me)", "ωB97M-V": 10.49, "PBE0-D3(BJ)": 10.62, "r²SCAN-D4": 10.61, "B2GP-PLYP-D3(BJ)": 10.53, "CCSD(T)": 10.65}, {"member": "e⁻ + SiF2(SH) → SiF2⁺ + SH + 2 e⁻ (X = F)", "ωB97M-V": 12.39, "PBE0-D3(BJ)": 12.57, "r²SCAN-D4": 12.52, "B2GP-PLYP-D3(BJ)": 12.41, "CCSD(T)": 12.48}, {"member": "e⁻ + SiCl2(SH) → SiCl2⁺ + SH + 2 e⁻ (X = Cl)", "ωB97M-V": 11.49, "PBE0-D3(BJ)": 11.65, "r²SCAN-D4": 11.6, "B2GP-PLYP-D3(BJ)": 11.53, "CCSD(T)": 11.58}], "agreement": {"margin": 0.05, "all methods": {"on_each_member's_sign": {"agree": 4, "disagree": 0}, "on_each_pair's_order": {"agree": 6, "disagree": 0}}, "PBE0-D3(BJ) against ωB97M-V": {"on_each_member's_sign": {"agree": 4, "disagree": 0}, "on_each_pair's_order": {"agree": 6, "disagree": 0}, "mean_difference": 0.17, "mean_absolute_difference_as_percent_of_the_mean_size": 1.5, "mean_absolute_difference_in_changes_between_members_as_percent_of_their_mean_size": 4.3}, "r²SCAN-D4 against ωB97M-V": {"on_each_member's_sign": {"agree": 4, "disagree": 0}, "on_each_pair's_order": {"agree": 6, "disagree": 0}, "mean_difference": 0.152, "mean_absolute_difference_as_percent_of_the_mean_size": 1.3, "mean_absolute_difference_in_changes_between_members_as_percent_of_their_mean_size": 7.2}, "B2GP-PLYP-D3(BJ) against ωB97M-V": {"on_each_member's_sign": {"agree": 4, "disagree": 0}, "on_each_pair's_order": {"agree": 6, "disagree": 0}, "mean_difference": 0.0225, "mean_absolute_difference_as_percent_of_the_mean_size": 0.2, "mean_absolute_difference_in_changes_between_members_as_percent_of_their_mean_size": 2.8}, "CCSD(T) against ωB97M-V": {"on_each_member's_sign": {"agree": 4, "disagree": 0}, "on_each_pair's_order": {"agree": 6, "disagree": 0}, "mean_difference": 0.113, "mean_absolute_difference_as_percent_of_the_mean_size": 1.0, "mean_absolute_difference_in_changes_between_members_as_percent_of_their_mean_size": 3.8}}}, {"quantity": "the threshold at 0 K of dissociative attachment, with the electron on what remains, in eV", "methods_and_checks": ["A threshold is the least energy that an electron has to bring for the parts at rest, with no barrier or resonance calculated, and a negative one means that the step gives out energy. Single points in PySCF, in a triple-zeta basis with diffuse functions (quadruple zeta for CCSD(T)), on ωB97X-D3(BJ) structures, with a shared spin–orbit shift and, unless the value is vertical, zero-point energy. A member may never have been made. Each ion has the lowest form that any start reached. Other isomers weren't searched for, and may lie lower. Thresholds of attachment aren't checked against measurements."], "members": [{"member": "e⁻ + SiH2(SH) → SiH2⁻ + SH (X = H)", "ωB97M-V": 1.77, "PBE0-D3(BJ)": 1.82, "r²SCAN-D4": 1.79, "B2GP-PLYP-D3(BJ)": 1.85, "CCSD(T)": 1.73}, {"member": "e⁻ + SiMe2(SH) → SiMe2⁻ + SH (X = Me)", "ωB97M-V": 2.42, "PBE0-D3(BJ)": 2.51, "r²SCAN-D4": 2.48, "B2GP-PLYP-D3(BJ)": 2.48, "CCSD(T)": 2.36}, {"member": "e⁻ + SiF2(SH) → SiF2⁻ + SH (X = F)", "ωB97M-V": 1.4, "PBE0-D3(BJ)": 1.5, "r²SCAN-D4": 1.58, "B2GP-PLYP-D3(BJ)": 1.5, "CCSD(T)": 1.47}, {"member": "e⁻ + SiCl2(SH) → SiCl2⁻ + SH (X = Cl)", "ωB97M-V": 0.79, "PBE0-D3(BJ)": 0.89, "r²SCAN-D4": 0.92, "B2GP-PLYP-D3(BJ)": 0.86, "CCSD(T)": 0.8}], "agreement": {"margin": 0.05, "all methods": {"on_each_member's_sign": {"agree": 4, "disagree": 0}, "on_each_pair's_order": {"agree": 6, "disagree": 0}}, "PBE0-D3(BJ) against ωB97M-V": {"on_each_member's_sign": {"agree": 4, "disagree": 0}, "on_each_pair's_order": {"agree": 6, "disagree": 0}, "mean_difference": 0.085, "mean_absolute_difference_as_percent_of_the_mean_size": 5.3, "mean_absolute_difference_in_changes_between_members_as_percent_of_their_mean_size": 3.0}, "r²SCAN-D4 against ωB97M-V": {"on_each_member's_sign": {"agree": 4, "disagree": 0}, "on_each_pair's_order": {"agree": 6, "disagree": 0}, "mean_difference": 0.0975, "mean_absolute_difference_as_percent_of_the_mean_size": 6.1, "mean_absolute_difference_in_changes_between_members_as_percent_of_their_mean_size": 10.5}, "B2GP-PLYP-D3(BJ) against ωB97M-V": {"on_each_member's_sign": {"agree": 4, "disagree": 0}, "on_each_pair's_order": {"agree": 6, "disagree": 0}, "mean_difference": 0.0775, "mean_absolute_difference_as_percent_of_the_mean_size": 4.9, "mean_absolute_difference_in_changes_between_members_as_percent_of_their_mean_size": 2.5}, "CCSD(T) against ωB97M-V": {"on_each_member's_sign": {"agree": 4, "disagree": 0}, "on_each_pair's_order": {"agree": 6, "disagree": 0}, "mean_difference": -0.005, "mean_absolute_difference_as_percent_of_the_mean_size": 2.8, "mean_absolute_difference_in_changes_between_members_as_percent_of_their_mean_size": 8.4}}}]}